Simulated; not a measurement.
{"formula": "LaPdGe", "space_group": "P-6m2", "property": "orbital make-up of the electronic states", "method": {"name": "r²SCAN, with Löwdin's projections of the states", "program": "our DFT code", "known_error": "In our tests on 61 crystals, our DFT code and VASP agreed within 0.05 eV on a centre and 1 point on a share nine times in ten, but another choice of orbitals often changes a share by 10 to 60% of itself, and typically moves a centre by 0.1 eV, or by 0.3 for an early metal's d and 0.7 for a metal's p."}, "notes": ["Our DFT code projects the states on free atoms' orbitals, made orthogonal by Löwdin's method, and our own script averages over energy, so counts and shares are approximate.", "A shell's centre is the mean energy of the middle 80% of its filled states, over all its element's atoms, and its marks are the means around their 10% and 90% points. Its count includes its share of the bonds, so a formally empty shell has one too.", "Energies are from the Fermi level, and states are counted down to −12 eV, or −17 for La 5d, Ge 4s and Ge 4p. A shell may have gaps between its marks, so its centre is a mean and needn't be a level. Weight in a distant band can pull a mark far out, and the centre too.", "Densities of states are of both spins, and are converged to about 5%, except beside narrow peaks and in dips. Those at the Fermi level are averaged over about 0.1 eV, so beside a steep edge they take in its tail.", "The rest of the states lies in shells that aren't named, such as most elements' outer s, or in no orbital, as between the atoms. Most metals' empty p shells aren't projected on, so their neighbours' counts and shares take in part of that weight.", "The d shell of La is wide enough to take in part of the neighbours' states, so its weight in the filled states and at the Fermi level can be too high.", "The f shell of La is empty in the free atom, so its count is mixed in from other states, and its weight in the filled states and at the Fermi level depends much on the projection."], "caution": "The crystal's structure or ground state is in some doubt; see the notes after the results.", "values": {"filled_shells": {"La 5d": {"electrons_per_atom": 2.0, "centre_eV": -2.42, "lower_mark_eV": -7.0, "upper_mark_eV": -0.3}, "La 4f": {"electrons_per_atom": 0.2, "centre_eV": -1.62, "lower_mark_eV": -4.4, "upper_mark_eV": -0.2}, "Pd 4d": {"electrons_per_atom": 9.2, "centre_eV": -3.16, "lower_mark_eV": -4.1, "upper_mark_eV": -1.9}, "Ge 4s": {"electrons_per_atom": 1.4, "centre_eV": -8.41, "lower_mark_eV": -8.9, "upper_mark_eV": -4.6}, "Ge 4p": {"electrons_per_atom": 2.9, "centre_eV": -2.21, "lower_mark_eV": -4.2, "upper_mark_eV": -0.3}}, "states_at_the_fermi_level_per_eV_per_atom": 0.38, "mean_states_per_eV_per_atom_in_ranges_from_the_fermi_level": {"−1.5 to 0 eV": 0.7, "−0.3 to 0 eV": 0.72, "0 to 0.3 eV": 0.54, "0 to 1.5 eV": 0.54}, "shares_at_the_fermi_level_percent": {"Ge 4p": 39, "La 5d": 32, "Pd 4d": 17, "La 4f": 6, "Ge 4s": 1, "the rest": 5}, "states_at_the_fermi_level_per_eV_per_atom_of_its_element": {"La 5d": 0.36, "La 4f": 0.067, "Pd 4d": 0.19, "Ge 4s": 0.009, "Ge 4p": 0.44}}, "structure": {"cell": {"a": 4.463, "c": 11.802}, "sites": [["La", "1a", 0, 0, 0], ["La", "2g", 0, 0, 0.3323], ["Pd", "1d", "1/3", "2/3", 0.5], ["Pd", "2i", "2/3", "1/3", 0.1753], ["Ge", "1f", "2/3", "1/3", 0.5], ["Ge", "2h", "1/3", "2/3", 0.1516]], "relaxed_in": "r²SCAN", "starting_structure": "a calculated one from the Alexandria database"}, "ground_state": {"method": "r²SCAN", "program": "our DFT code", "energy_above_hull_meV_per_atom": 24, "magnetic_order": "none"}, "notes_on_the_results": {"notes": ["Within 1.5 eV of the Fermi level the density of states, per eV and atom and averaged over about 0.1 eV, is highest (0.92) at −0.25 eV. It stays above half of that from −1.48 to −0.08 eV. Within 1.5 eV of the Fermi level it is lowest (0.11) at +0.65 eV.", "The remaining notes are on the crystal's structure and ground state.", "The crystal lies 24 meV per atom above another structure of this formula, one built by analogy with a form of PrPdGe, in space group Pnma."]}, "run_times": {"this_property": ["Our DFT code, r²SCAN single point with density of states (9 atoms, 243 k-points, 1,734-point k-mesh for the density of states): 48 s on 16 vCPUs (Intel Xeon)."]}}